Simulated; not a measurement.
{"formula": "Li3BaMnN3", "space_group": "R-3", "property": "magnetic ground state among collinear orders", "method": {"name": "r²SCAN", "program": "dft", "known_error": "On insulators without a U in our tests, it told rightly whether a magnet has a net moment or is an antiferromagnet in 124 of 135, missed measured ordered moments by 0.4 μB on average, and gave an order to 9 of 22 that really have none. Its competing phases and elements may have used any of our builds. Put on one zero, their energies agreed within 0.13 meV per atom in nine of ten, but about one magnetic run in fifty ended in another state."}, "notes": ["The moments are spins alone, and a site's is that within a sphere whose radius is about 0.4 of its atom's shortest bond."], "caution": "Some of these results are doubtful; see the notes after them.", "structure": {"cell": {"a": 5.95, "c": 19.782}, "sites": [["Li", "18f", 0.0288, 0.3948, 0.3675], ["Ba", "6c", 0, 0, 0.1607], ["Mn", "6c", 0, 0, 0.4288], ["N", "18f", 0.0063, 0.2882, 0.5946]], "relaxed_in": "r²SCAN", "starting_structure": "a calculated one, made by putting other elements into a structure from the Materials Project or the Crystallography Open Database and relaxing it with the learned potential PET-OMat"}, "values": {"magnetic_order": "antiferromagnetic", "kind_of_order_is_decided_in_this_method": true, "net_moment_μB_per_formula_unit": 0.0, "site_moments_μB": {"Mn": [1.79, -1.79]}, "list_of_orders": [{"order": "spins opposed in all of the Mn–Mn pairs at 3.14 Å and all at 4.97 Å", "energy_meV_per_magnetic_atom": -95}, {"order": "the ground state's order (spins opposed in all of the Mn–Mn pairs at 3.14 Å and none at 4.97 Å)", "energy_meV_per_magnetic_atom": -95}, {"order": "spins opposed in all of the Mn–Mn pairs at 3.14 Å and 2/3 at 4.97 Å", "energy_meV_per_magnetic_atom": -88}, {"order": "spins opposed in all of the Mn–Mn pairs at 3.14 Å and 1/3 at 4.97 Å", "energy_meV_per_magnetic_atom": -87}, {"order": "parallel spins", "energy_meV_per_magnetic_atom": 0}]}, "ground_state": {"method": "r²SCAN", "program": "dft", "energy_above_hull_meV_per_atom": 25}, "notes_on_the_results": {"notes": ["By their coarse meshes of k-points, the list's energies can be several meV off.", "Spins are opposed in all of the Mn–Mn pairs at 2.82 Å. The spins form (001) layers 2.8 to 3.8 Å apart, two up and two down.", "This is the lowest state found from 14 collinear starts. The list's distances and energies, per Mn, are from rougher runs with fewer k-points, on the structure relaxed from parallel spins. With the two compared states relaxed and with the full k-points, this state lies 162 meV per Mn below parallel spins. The order that is lowest in the list has no final run to set against this one, so the pattern of the opposed spins is in doubt. The list leaves out further states, from +30 up. In the list, the state at 0 is a metal.", "Without a U, the gap in r²SCAN of a compound with moments on an open d shell can be several times too narrow."]}}